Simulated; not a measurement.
{"material": "Pd(001) on LaScO₃(010) (orthorhombic perovskite structure)", "family": "metal films on oxides and halides", "design": {"metal": "Pd(001)", "substrate": "LaScO3(010)"}, "interface": "Pd(001) on LaScO₃(010) (orthorhombic perovskite structure)", "metal_structure": "fcc", "model": "A clean film on a clean face, at 0 K. It is strained to a common cell with at least six of its atoms to a layer, and never to a smaller one or a multiple of that, even where the two lattices match, so it usually meets the face at many different sites. The work of adhesion is the work to part them, or twice the metal's surface energy if that is less. The contact angle follows from it by the Young–Dupré equation.", "method": "r²SCAN+rVV10 with PAW at 450 eV, in the DFT code. The learned potential PET-MAD searched for the face's reconstruction and the film's placing, and DFT relaxed the lowest that it found, with the ceramic's lower half held and the film's outer layers rigid. There is no dipole correction. The ceramic's surface energy is that of the lowest reconstruction that PET-MAD found in short searches of the face's smallest cell and of larger ones, by r²SCAN+rVV10, with its own PAW datasets and a smooth cutoff centred on 540 eV. It was relaxed on the slab's top, and the underside's share was taken off, so that the value is for a slab with it on both faces. A longer search might lower it. Each material's crystal, the ceramic's surface energy, the metal's and an insulator's band edges were calculated once beforehand, and aren't among this design's timed runs. The crystals and edges are from the DFT code, and a surface energy whose method isn't given above is from the DFT code.", "check_against_measurements": {"summary": "The work of adhesion was compared with published wetting, mostly read at second hand (Harding 1970, Ogino 1973, Li 1992, Gladkikh 2015, and others). Nearly all is of liquid drops, whose works were divided by 0.78, the median ratio of the liquids' measured tensions to the calculated surface energies. On 46 pairs, changes were 0.73 J/m² off, against 0.84 for predicting none, but changes of substrate alone were no better than predicting none, and Fe, Co and Ni on silica came out about 1 J/m² too low. So the least change is supported only for a change of metal. A single contact angle, fitted to all pairs, does better, at 0.60. Pairs that reacted in the laboratory were left out, though some are allowed here, such as Ti on MgO. The angle was not scored, and the height and the barrier are unchecked. Three pairs that were found later, on Y₂O₃ and BaTiO₃, were missed by 0.4 to 0.6 J/m², and leave those figures nearly as they are. Only 16 of the listed crystals were compared, so the rest are unchecked, as are films of Sb, Bi and compounds.", "properties": {"work of adhesion": {"bar": "missed, with an error in a change of 0.73 J/m² where at most 0.45 was allowed, and 73% of signs right where 80% were needed", "least_change_taken_as_resolved": "0.8 J/m²"}}, "failed": {"a work of adhesion's change between two substrates": "an error in a change of 0.68 J/m², against a bar of 0.45 and 0.60 for predicting no change"}}, "warnings": ["This face is polar, so half of its outermost plane was moved to the slab's other side. A real one may be compensated otherwise."], "caution": "Some of these results are doubtful; see the notes after them.", "work_of_adhesion_J_per_m2": null, "work_to_part_J_per_m2": null, "work_to_part_before_sides_relax_J_per_m2": null, "work_to_part_by_PET_MAD_J_per_m2": null, "given_back_as_sides_relax_J_per_m2": null, "contact_angle_degrees": null, "metal_surface_energy_J_per_m2": 2.1, "ceramic_surface_energy_mean_of_both_faces_J_per_m2": 1.75, "first_layer_above_highest_ceramic_atom_angstrom": null, "first_layer_to_nearest_ceramic_atom": null, "in_the_top_angstrom_of_a_cell_of_the_bare_face": "1 Sc and 2 O, for the reconstruction under the film", "area_angstrom2": 65.4, "film_principal_strains": [-0.0106, -0.0296], "angle_as_laid_between_film_shortest_in_plane_bond_and_face_shortest_repeat_degrees": 45.6, "k_mesh": [3, 3, 1], "electron_barrier_with_HSE06_edges_eV": null, "ceramic_HSE06_gap_on_its_mesh_eV": 5.86, "barrier_range_over_the_middle_atoms_eV": null, "barrier_definition": "The bulk's HSE06 conduction edge, lined up on the electrostatic potential at the slab's middle atoms, less the slab's r²SCAN+rVV10 Fermi level. The range is the span of those atoms' line-ups. That span is between single sites of a thin, relaxed slab, and isn't the mean's error. In 173 test designs the innermost atoms alone moved the mean by at most about 0.25 eV.", "bulk_HSE06_and_r2SCAN_edges_seconds_on_16_CPUs": 309, "crystals": ["LaScO₃ is indexed in Pnma, with a = 5.776 Å, b = 8.071 Å, c = 5.665 Å, as DFT relaxed it. It started from the Crystallography Open Database's entry 1532823, which PET-MAD relaxed first."], "structure_relaxed_by_PET_MAD": {"cell_angstrom": [[5.665, 5.776, 0.0], [-5.665, 5.776, 0.0], [0.0, 0.0, 34.952]], "elements": ["Sc", "Sc", "O", "O", "O", "O", "La", "La", "La", "La", "O", "O", "O", "O", "O", "O", "O", "O", "Sc", "Sc", "Sc", "Sc", "O", "O", "O", "O", "La", "La", "La", "La", "O", "O", "O", "O", "O", "O", "O", "O", "Sc", "Sc", "Sc", "Sc", "O", "O", "O", "O", "La", "La", "La", "La", "O", "O", "O", "O", "O", "O", "O", "O", "Sc", "Sc", "Sc", "Sc", "O", "O", "O", "O", "La", "La", "La", "La", "O", "O", "O", "O", "O", "O", "O", "O", "Sc", "Sc", "Pd", "Pd", "Pd", "Pd", "Pd", "Pd", "Pd", "Pd", "Pd", "Pd", "Pd", "Pd", "Pd", "Pd", "Pd", "Pd", "Pd", "Pd", "Pd", "Pd", "Pd", "Pd", "Pd", "Pd", "Pd", "Pd", "Pd", "Pd", "Pd", "Pd", "Pd", "Pd", "Pd", "Pd", "Pd", "Pd"], "positions_angstrom": [[2.74, 2.979, 5.5], [2.74, 8.755, 5.5], [1.393, 1.767, 5.837], [1.393, 7.543, 5.837], [1.782, 4.508, 5.894], [-3.883, 4.508, 5.894], [-2.969, 6.034, 7.429], [2.696, 6.034, 7.429], [0.179, 3.242, 7.424], [0.179, 9.017, 7.424], [-2.118, 8.45, 7.278], [-2.118, 2.675, 7.278], [4.959, 5.476, 7.501], [-0.705, 5.476, 7.501], [1.659, 4.567, 9.017], [-4.006, 4.567, 9.017], [1.191, 1.709, 8.992], [1.191, 7.485, 8.992], [-2.798, 8.665, 9.463], [-2.798, 2.889, 9.463], [5.61, 5.791, 9.402], [-0.055, 5.791, 9.402], [-1.674, 6.984, 9.883], [3.99, 6.984, 9.883], [-1.174, 9.847, 9.923], [-1.174, 4.072, 9.923], [2.88, 5.53, 11.47], [-2.785, 5.53, 11.47], [-0.055, 8.411, 11.471], [-0.055, 2.636, 11.471], [2.289, 3.058, 11.447], [2.289, 8.834, 11.447], [-5.114, 5.961, 11.461], [0.55, 5.961, 11.461], [-1.158, 9.844, 13.063], [-1.158, 4.068, 13.063], [-1.675, 6.956, 13.063], [3.99, 6.956, 13.063], [0.0, 0.0, 13.481], [-0.0, 5.776, 13.481], [2.832, 2.888, 13.481], [-2.832, 2.888, 13.481], [1.144, 1.719, 13.882], [1.143, 7.496, 13.883], [1.691, 4.61, 13.863], [-3.975, 4.609, 13.867], [-2.895, 6.027, 15.51], [2.763, 6.025, 15.508], [0.058, 3.136, 15.505], [0.051, 8.907, 15.506], [-2.27, 8.454, 15.499], [-2.267, 2.679, 15.497], [5.091, 5.573, 15.508], [-0.562, 5.581, 15.505], [1.633, 4.555, 16.979], [-4.038, 4.565, 16.994], [1.164, 1.658, 17.027], [1.162, 7.445, 17.046], [2.777, 2.866, 17.578], [2.792, 8.654, 17.563], [-5.651, 5.777, 17.519], [0.028, 5.765, 17.523], [-1.658, 6.944, 17.998], [4.003, 6.948, 18.019], [-1.179, 9.862, 18.004], [-1.162, 4.087, 17.978], [3.032, 5.361, 19.664], [-2.691, 5.447, 19.631], [-0.059, 8.395, 19.571], [-0.17, 2.622, 19.595], [2.092, 3.181, 19.459], [2.162, 8.993, 19.448], [-4.988, 6.023, 19.6], [0.722, 5.965, 19.599], [-0.92, 9.885, 21.122], [-1.164, 4.138, 21.115], [-1.393, 6.954, 21.13], [4.177, 6.866, 21.184], [5.736, 5.734, 21.5], [0.004, 5.628, 21.438], [0.425, 13.67, 23.371], [1.876, 11.256, 23.371], [-1.552, 15.484, 23.258], [-2.077, 12.299, 23.218], [-0.674, 9.61, 23.245], [-3.946, 14.167, 23.335], [2.133, 15.76, 23.379], [3.485, 13.232, 23.044], [0.234, 17.72, 23.781], [0.287, 15.652, 25.476], [2.149, 13.68, 25.368], [3.908, 11.729, 25.471], [-1.66, 13.859, 25.427], [0.098, 11.81, 25.371], [2.027, 9.866, 25.56], [-3.502, 11.964, 25.484], [-1.809, 9.954, 25.538], [0.051, 8.092, 25.5], [0.169, 13.775, 27.506], [2.057, 11.85, 27.506], [-1.72, 15.701, 27.506], [-1.72, 11.85, 27.506], [0.169, 9.925, 27.506], [-3.608, 13.775, 27.506], [2.057, 15.701, 27.506], [3.945, 13.775, 27.506], [0.169, 17.626, 27.506], [0.169, 15.701, 29.452], [2.057, 13.775, 29.452], [3.945, 11.85, 29.452], [-1.72, 13.775, 29.452], [0.169, 11.85, 29.452], [2.057, 9.925, 29.452], [-3.608, 11.85, 29.452], [-1.72, 9.925, 29.452], [0.169, 8.0, 29.452]]}, "structure_relaxed_by_DFT": {"cell_angstrom": [[5.665, 5.776, 0.0], [-5.665, 5.776, 0.0], [0.0, 0.0, 34.952]], "elements": ["Sc", "Sc", "O", "O", "O", "O", "La", "La", "La", "La", "O", "O", "O", "O", "O", "O", "O", "O", "Sc", "Sc", "Sc", "Sc", "O", "O", "O", "O", "La", "La", "La", "La", "O", "O", "O", "O", "O", "O", "O", "O", "Sc", "Sc", "Sc", "Sc", "O", "O", "O", "O", "La", "La", "La", "La", "O", "O", "O", "O", "O", "O", "O", "O", "Sc", "Sc", "Sc", "Sc", "O", "O", "O", "O", "La", "La", "La", "La", "O", "O", "O", "O", "O", "O", "O", "O", "Sc", "Sc", "Pd", "Pd", "Pd", "Pd", "Pd", "Pd", "Pd", "Pd", "Pd", "Pd", "Pd", "Pd", "Pd", "Pd", "Pd", "Pd", "Pd", "Pd", "Pd", "Pd", "Pd", "Pd", "Pd", "Pd", "Pd", "Pd", "Pd", "Pd", "Pd", "Pd", "Pd", "Pd", "Pd", "Pd", "Pd", "Pd"], "positions_angstrom": [[2.74, 2.979, 5.5], [2.74, 8.755, 5.5], [1.393, 1.767, 5.837], [1.393, 7.543, 5.837], [1.782, 4.508, 5.894], [-3.883, 4.508, 5.894], [-2.969, 6.034, 7.429], [2.696, 6.034, 7.429], [0.179, 3.242, 7.424], [0.179, 9.017, 7.424], [-2.118, 8.45, 7.278], [-2.118, 2.675, 7.278], [4.959, 5.476, 7.501], [-0.705, 5.476, 7.501], [1.659, 4.567, 9.017], [-4.006, 4.567, 9.017], [1.191, 1.709, 8.992], [1.191, 7.485, 8.992], [-2.798, 8.665, 9.463], [-2.798, 2.889, 9.463], [5.61, 5.791, 9.402], [-0.055, 5.791, 9.402], [-1.674, 6.984, 9.883], [3.99, 6.984, 9.883], [-1.174, 9.847, 9.923], [-1.174, 4.072, 9.923], [2.88, 5.53, 11.47], [-2.785, 5.53, 11.47], [-0.055, 8.411, 11.471], [-0.055, 2.636, 11.471], [2.289, 3.058, 11.447], [2.289, 8.834, 11.447], [-5.114, 5.961, 11.461], [0.55, 5.961, 11.461], [-1.158, 9.844, 13.063], [-1.158, 4.068, 13.063], [-1.675, 6.956, 13.063], [3.99, 6.956, 13.063], [0.0, 0.0, 13.481], [0.0, 5.776, 13.481], [2.832, 2.888, 13.481], [-2.832, 2.888, 13.481], [1.158, 1.708, 13.9], [1.156, 7.487, 13.9], [1.676, 4.597, 13.88], [-3.991, 4.596, 13.89], [-2.889, 6.028, 15.495], [2.772, 6.02, 15.486], [0.056, 3.137, 15.487], [0.051, 8.909, 15.489], [-2.28, 8.482, 15.511], [-2.278, 2.7, 15.509], [5.108, 5.6, 15.52], [-0.549, 5.604, 15.514], [1.657, 4.583, 17.025], [-4.011, 4.595, 17.053], [1.149, 1.691, 17.087], [1.15, 7.471, 17.095], [2.784, 2.874, 17.565], [2.8, 8.647, 17.552], [-5.647, 5.785, 17.508], [0.034, 5.769, 17.503], [-1.654, 6.945, 17.983], [4.008, 6.95, 18.025], [-1.18, 9.872, 18.001], [-1.158, 4.085, 17.966], [3.023, 5.381, 19.622], [-2.701, 5.446, 19.56], [-0.042, 8.404, 19.522], [-0.133, 2.643, 19.556], [2.112, 3.194, 19.479], [2.168, 8.982, 19.461], [-4.999, 6.021, 19.615], [0.699, 5.95, 19.609], [-0.905, 9.883, 21.147], [-1.175, 4.135, 21.127], [-1.425, 6.973, 21.124], [4.179, 6.874, 21.219], [5.738, 5.742, 21.494], [-0.024, 5.646, 21.426], [0.362, 13.65, 23.379], [1.867, 11.293, 23.361], [-1.588, 15.509, 23.226], [-2.124, 12.256, 23.193], [-0.668, 9.588, 23.233], [-3.936, 14.162, 23.267], [2.093, 15.74, 23.378], [3.438, 13.274, 22.968], [0.224, 17.74, 23.768], [0.226, 15.649, 25.43], [2.126, 13.696, 25.333], [3.903, 11.779, 25.428], [-1.673, 13.807, 25.388], [0.112, 11.777, 25.354], [2.074, 9.863, 25.497], [-3.517, 11.913, 25.453], [-1.797, 9.936, 25.5], [0.099, 8.11, 25.463], [0.175, 13.769, 27.444], [2.063, 11.844, 27.444], [-1.713, 15.694, 27.444], [-1.713, 11.844, 27.444], [0.175, 9.919, 27.444], [-3.601, 13.769, 27.444], [2.063, 15.694, 27.444], [3.951, 13.769, 27.444], [0.175, 17.62, 27.444], [0.175, 15.694, 29.39], [2.063, 13.769, 29.39], [3.951, 11.844, 29.39], [-1.713, 13.769, 29.39], [0.175, 11.844, 29.39], [2.063, 9.919, 29.39], [-3.601, 11.844, 29.39], [-1.713, 9.919, 29.39], [0.175, 7.993, 29.39]]}, "notes_on_the_results": {"warnings": ["The film wasn't laid on the reconstruction whose surface energy is given, but on a costlier one. On the lower one its height, its structure and any barrier could differ a good deal."], "why_null": "Values of work_of_adhesion_J_per_m2, work_to_part_J_per_m2, work_to_part_before_sides_relax_J_per_m2, work_to_part_by_PET_MAD_J_per_m2, given_back_as_sides_relax_J_per_m2, contact_angle_degrees, electron_barrier_with_HSE06_edges_eV, barrier_range_over_the_middle_atoms_eV, first_layer_above_highest_ceramic_atom_angstrom and first_layer_to_nearest_ceramic_atom that aren't known to be sound are left out."}, "run_times": ["search of a film's placings with PET-MAD (116 atoms): 135 s on 16 vCPUs (AMD EPYC).", "r²SCAN+rVV10 relaxation of a slab, 5 runs (36 to 116 atoms): 60 to 417 s each on 16 vCPUs (AMD EPYC, Intel Xeon).", "r²SCAN+rVV10 levels of a slab (116 atoms): 83 s on 16 vCPUs (AMD EPYC)."]}